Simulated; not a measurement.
{"formula": "CdZn4Te4Se", "space_group": "Imm2", "property": "Raman spectrum", "method": {"name": "harmonic modes at Γ, from force constants by displacements in r²SCAN+rVV10, and Born charges and Raman tensors by perturbation theory in r²SCAN, with Placzek's formula for a powder's areas at 532 nm and 300 K, off resonance", "program": "The DFT code, with our own scripts for the modes, their symmetries and their areas", "known_error": "In our tests on 40 insulators, half of 110 measured Raman lines were met within 1.4%, and nine in ten within 7%; the line of largest area was the one that is measured strongest in 8 of 10 crystals (whose spectra we took from memory), and no efficiency was set against a measured one."}, "notes": ["Strongest means of largest area. Widths aren't calculated, and a narrow line may stand taller.", "Only a few kinds of bond are examined in naming a mode's motion, so it may also stretch others.", "The values leave out spin–orbit coupling.", "The remaining notes are on the crystal's structure and ground state.", "The gap in r²SCAN+rVV10 is typically 20 to 30% too narrow, by our tests.", "With spin–orbit coupling a gap in r²SCAN+rVV10 is usually too narrow, so it needn't be nearer the real one than the gap without."], "caution": "Some of these results are doubtful; see the notes after them.", "values": {"lines_allowed_by_symmetry": 27, "strongest_line_cm-1": 58, "strongest_line_percent_of_area": 20, "strongest_line_efficiency_1e-9_per_cm_per_sr": 95, "total_efficiency_1e-9_per_cm_per_sr": 470, "lines": [{"frequency_cm-1": 41, "symmetry": "B1", "area_percent_of_strongest": null, "kinetic_energy_and_motion": "Cd 46%, Te 21%, Se 20%"}, {"frequency_cm-1": 41, "symmetry": "A2", "area_percent_of_strongest": null, "kinetic_energy_and_motion": "Te 64%, Zn 36%"}, {"frequency_cm-1": 51, "symmetry": "B1", "area_percent_of_strongest": 29, "kinetic_energy_and_motion": "Te 49%, Zn 37%"}, {"frequency_cm-1": 55, "symmetry": "A2", "area_percent_of_strongest": 10, "kinetic_energy_and_motion": "Te 55%, Zn 45%"}, {"frequency_cm-1": 58, "symmetry": "B2", "area_percent_of_strongest": 100, "kinetic_energy_and_motion": "Te 43%, Zn 29%, Cd 23%"}, {"frequency_cm-1": 60, "symmetry": "A1", "area_percent_of_strongest": 3, "kinetic_energy_and_motion": "Te 34%, Cd 32%, Zn 24%"}, {"frequency_cm-1": 67, "symmetry": "B2", "area_percent_of_strongest": 43, "kinetic_energy_and_motion": "Zn 40%, Te 39%, Cd 17%"}, {"frequency_cm-1": 71, "symmetry": "A1", "area_percent_of_strongest": 40, "kinetic_energy_and_motion": "Te 51%, Zn 48%"}, {"frequency_cm-1": 101, "symmetry": "A1", "area_percent_of_strongest": 12, "kinetic_energy_and_motion": "Te 63%, Zn 30%"}, {"frequency_cm-1": 102, "symmetry": "B2", "area_percent_of_strongest": 6, "kinetic_energy_and_motion": "Zn 39%, Te 33%, Se 21%"}, {"frequency_cm-1": 140, "symmetry": "B2", "area_percent_of_strongest": 12, "kinetic_energy_and_motion": "Te 81%"}, {"frequency_cm-1": 144, "symmetry": "A1", "area_percent_of_strongest": 61, "kinetic_energy_and_motion": "Te 75%"}, {"frequency_cm-1": 153, "symmetry": "B2", "area_percent_of_strongest": 7, "kinetic_energy_and_motion": "Te 62%, Cd 30%"}, {"frequency_cm-1": 155, "symmetry": "A1", "area_percent_of_strongest": 35, "kinetic_energy_and_motion": "Zn 41%, Cd 40%"}, {"frequency_cm-1": 171, "symmetry": "B2", "area_percent_of_strongest": "<1", "kinetic_energy_and_motion": "Zn 85%"}, {"frequency_cm-1": 174, "symmetry": "B1", "area_percent_of_strongest": 9, "kinetic_energy_and_motion": "Se 48%, Cd 23%, Zn 19%"}, {"frequency_cm-1": 176, "symmetry": "A1", "area_percent_of_strongest": 4, "kinetic_energy_and_motion": "Zn 66%, Te 33%"}, {"frequency_cm-1": 176, "symmetry": "A2", "area_percent_of_strongest": 5, "kinetic_energy_and_motion": "Zn 56%, Te 44%"}, {"frequency_cm-1": 178, "symmetry": "B2", "area_percent_of_strongest": 1, "kinetic_energy_and_motion": "Zn 61%, Te 39%"}, {"frequency_cm-1": 178, "symmetry": "B1", "area_percent_of_strongest": 2, "kinetic_energy_and_motion": "Zn 47%, Te 31%, Se 16%"}, {"frequency_cm-1": 179, "symmetry": "A2", "area_percent_of_strongest": 7, "kinetic_energy_and_motion": "Zn 63%, Te 37%"}, {"frequency_cm-1": 180, "symmetry": "B1", "area_percent_of_strongest": 3, "kinetic_energy_and_motion": "Zn 58%, Te 36%"}, {"frequency_cm-1": 184, "symmetry": "A1", "area_percent_of_strongest": 16, "kinetic_energy_and_motion": "Zn 52%, Te 45%"}, {"frequency_cm-1": 188, "symmetry": "A1", "area_percent_of_strongest": 16, "kinetic_energy_and_motion": "Zn 57%, Te 37%"}, {"frequency_cm-1": 189, "symmetry": "B2", "area_percent_of_strongest": 8, "kinetic_energy_and_motion": "Zn 67%, Te 31%"}, {"frequency_cm-1": 197, "symmetry": "A1", "area_percent_of_strongest": 39, "kinetic_energy_and_motion": "Zn 51%, Se 45%; stretches Zn–Se"}, {"frequency_cm-1": 217, "symmetry": "B2", "area_percent_of_strongest": 26, "kinetic_energy_and_motion": "Se 53%, Zn 44%; stretches Zn–Se"}], "optical_modes_by_where_symmetry_allows_them": {"Raman": "4A2", "Raman and infrared": "9A1 + 5B1 + 9B2"}, "mean_electronic_permittivity": 7.56}, "structure": {"cell": {"a": 4.304, "b": 21.417, "c": 6.097}, "sites": [["Cd", "2a", 0, 0, 0], ["Zn", "4d", 0, 0.2029, 0.0334], ["Zn", "4d", 0, 0.4032, 0.0313], ["Te", "4d", 0, 0.1029, 0.2845], ["Te", "4d", 0, 0.3027, 0.2844], ["Se", "2b", 0, 0.5, 0.2459]], "relaxed_in": "r²SCAN+rVV10", "starting_structure": "a calculated one, made by putting other elements into a structure from the Materials Project or the Crystallography Open Database and relaxing it with the learned potential PET-OMat"}, "ground_state": {"method": "r²SCAN+rVV10", "program": "dft", "energy_above_hull_meV_per_atom": 13, "magnetic_order": "none"}, "notes_on_the_results": {"notes": ["Its lines under 50 cm⁻¹ aren't counted among the strongest, in the shares or in the efficiencies. They lie close to the laser's own line, and their areas go nearly as the inverse square of an unsure frequency. As calculated, and in percent of the strongest line above 50 cm⁻¹, those areas are 35 at 41 and under 1 at 41 cm⁻¹.", "In the vibration at 58 cm⁻¹, with the largest move of an atom taken as 0.1 Å, the first-order changes of length include −0.02 to +0.02 Å for Zn–Se (2.45 Å long), −0.02 to +0.02 Å for Zn–Te (2.63 to 2.65 Å long, and changing most at 2.63) and −0.02 to +0.02 Å for Cd–Te (2.81 Å long).", "For the three strongest lines above 50 cm⁻¹, the sites with at least 15% of the kinetic energy are: Te1 (37%), Cd (23%) and Zn2 (22%) in the B2 line at 58 cm⁻¹; Te1 (56%) and Te2 (19%) in the A1 line at 144 cm⁻¹; Zn2 (26%), Te2 (23%), Cd (17%) and Te1 (17%) in the B2 line at 67 cm⁻¹. An element's sites are numbered in the structure's order.", "With a least direct gap of only 1.56 eV in r²SCAN+rVV10, the Raman strengths are rough, and in our test a gap of 1.2 eV gave ZnO the wrong strongest line. They grow fast as a gap narrows, so any error in the gap shows in them, and a laser of 2.33 eV that is near the real gap, or above it, gives other strengths, by resonance.", "Polar modes are given at their transverse frequencies, with only the Raman area that is scattered within about 15 cm⁻¹ of those. Their longitudinal and oblique waves scatter at other frequencies, up to 226 cm⁻¹, and are left out of the lines, the total and the shares.", "A separate calculation of its harmonic spectrum, by frozen waves, found no imaginary mode at its own wavevectors."]}, "run_times": {"this_property": ["r²SCAN+rVV10 finite-difference Γ-point phonons with their ground state (10 atoms, 64 k-points): 80 s on 16 vCPUs (AMD EPYC).", "r²SCAN DFPT permittivity and Born charges with their ground state (10 atoms, 64 k-points, 432-point k-mesh for the density and further k-points of its own for the field's response): 1.7 min on 16 vCPUs (AMD EPYC).", "r²SCAN DFPT Raman tensors and χ⁽²⁾ with their ground state (10 atoms, 48 k-points, 384-point k-mesh for the density and further k-points of its own for the field's response): 28 min on 16 vCPUs (AMD EPYC).", "Together these used 8.3 vCPU-hours."]}}